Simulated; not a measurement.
{"formula": "TaVO4", "space_group": "I4_1md", "property": "Raman spectrum", "method": {"name": "harmonic modes at Γ, from force constants by displacements in r²SCAN+U", "program": "The DFT code, with our own scripts for the modes and their symmetries", "known_error": "In our tests on 11 magnets with a gap, ten of them with a U, half of 62 measured Raman lines were met within 1.2%, and nine in ten within 3.8%."}, "notes": ["Only a few kinds of bond are examined in naming a mode's motion, so it may also stretch others.", "Scattering by magnons is left out.", "The values leave out spin–orbit coupling.", "The remaining notes are on the crystal's structure and ground state.", "In our tests on oxides, the gap in r²SCAN with a U missed measured ones by 0.5 eV on average, and was about as often too wide as too narrow.", "r²SCAN+U can choose the wrong magnetic order, or give one to a crystal that really has none."], "values": {"lines_allowed_by_symmetry": 22, "strongest_line_cm-1": null, "strongest_line_percent_of_area": null, "strongest_line_efficiency_1e-9_per_cm_per_sr": null, "total_efficiency_1e-9_per_cm_per_sr": null, "lines": [{"frequency_cm-1": 110, "symmetry": "E", "kinetic_energy_and_motion": "Ta 46%, O 27%, V 27%"}, {"frequency_cm-1": 143, "symmetry": "B1", "kinetic_energy_and_motion": "Ta 83%"}, {"frequency_cm-1": 144, "symmetry": "B2", "kinetic_energy_and_motion": "O 100%"}, {"frequency_cm-1": 176, "symmetry": "E", "kinetic_energy_and_motion": "Ta 55%, O 40%"}, {"frequency_cm-1": 222, "symmetry": "E", "kinetic_energy_and_motion": "O 66%, V 20%"}, {"frequency_cm-1": 280, "symmetry": "E", "kinetic_energy_and_motion": "V 49%, O 49%"}, {"frequency_cm-1": 291, "symmetry": "B2", "kinetic_energy_and_motion": "O 100%"}, {"frequency_cm-1": 309, "symmetry": "A1", "kinetic_energy_and_motion": "O 49%, Ta 36%"}, {"frequency_cm-1": 323, "symmetry": "E", "kinetic_energy_and_motion": "V 65%, Ta 18%, O 16%"}, {"frequency_cm-1": 332, "symmetry": "B1", "kinetic_energy_and_motion": "V 75%"}, {"frequency_cm-1": 357, "symmetry": "E", "kinetic_energy_and_motion": "O 95%; stretches V–O"}, {"frequency_cm-1": 379, "symmetry": "A1", "kinetic_energy_and_motion": "V 58%, O 42%; stretches V–O"}, {"frequency_cm-1": 444, "symmetry": "B1", "kinetic_energy_and_motion": "O 91%; stretches V–O"}, {"frequency_cm-1": 463, "symmetry": "A1", "kinetic_energy_and_motion": "O 89%; stretches V–O"}, {"frequency_cm-1": 483, "symmetry": "E", "kinetic_energy_and_motion": "O 96%; stretches V–O"}, {"frequency_cm-1": 504, "symmetry": "E", "kinetic_energy_and_motion": "O 94%; stretches Ta–O"}, {"frequency_cm-1": 530, "symmetry": "B1", "kinetic_energy_and_motion": "O 97%; stretches V–O and Ta–O"}, {"frequency_cm-1": 595, "symmetry": "E", "kinetic_energy_and_motion": "O 95%; stretches Ta–O and V–O"}, {"frequency_cm-1": 628, "symmetry": "A1", "kinetic_energy_and_motion": "O 100%; stretches Ta–O"}, {"frequency_cm-1": 655, "symmetry": "B1", "kinetic_energy_and_motion": "O 98%; stretches V–O and Ta–O"}, {"frequency_cm-1": 756, "symmetry": "A1", "kinetic_energy_and_motion": "O 99%; stretches Ta–O and V–O"}, {"frequency_cm-1": 853, "symmetry": "B1", "kinetic_energy_and_motion": "O 100%; stretches Ta–O"}], "optical_modes_by_where_symmetry_allows_them": {"Raman": "6B1 + 2B2", "Raman and infrared": "5A1 + 9E", "neither Raman nor infrared": "2A2"}}, "structure": {"cell": {"a": 6.614, "c": 6.091}, "sites": [["Ta", "4a", 0, 0, 0], ["V", "4a", 0, 0, 0.4883], ["O", "8b", 0, 0.2991, 0.4809], ["O", "8b", 0, 0.3022, 0.9947]], "relaxed_in": "r²SCAN+U (U = 1 eV on V)", "starting_structure": "a calculated one from the Materials Project"}, "ground_state": {"method": "r²SCAN+U", "program": "dft", "energy_above_hull_meV_per_atom": 0, "magnetic_order": "ferromagnetic"}, "notes_on_the_results": {"notes": ["The lines' areas aren't calculated. The DFT code gives a magnet's only in a GGA, and in PBEsol without a U this one has no gap, or almost none.", "A separate calculation of its harmonic spectrum, by frozen waves, found no imaginary mode at its own wavevectors."]}, "run_times": {"this_property": ["r²SCAN+U finite-difference Γ-point phonons with their ground state (12 atoms, 192 k-points, spin-polarised): 2.5 min on 16 vCPUs (AMD EPYC).", "PBEsol single point (12 atoms, 4×4×4 k-mesh, spin-polarised): 7 s on 4 vCPUs (AMD EPYC).", "Together these used 40 vCPU-minutes."]}}